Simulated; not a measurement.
{"formula": "MgIrGa3", "space_group": "P2_1/m", "property": "Bader charges", "method": {"name": "r²SCAN, with Bader's analysis of the density", "program": "our DFT code", "known_error": "In our tests on over 100 crystals, our DFT code's and VASP's mean charges of an element differed by 0.01 e in the median, and by about 0.3 e at most, in perchlorates, where our DFT code's match a calculation with all the electrons."}, "notes": ["Sites are numbered by element in the order of the structure's list, and are given only where an element's atoms differ by 0.05 e or more.", "A Bader charge is not an oxidation state: in a salt it's usually smaller, and in an alloy it also counts how the atoms share the space.", "Our own script averages the atoms' charges, and gives any maximum of the density on a bond between two like atoms of a non-metal or metalloid to those atoms.", "Electrons between the atoms, as in an electride, count as an atom's unless the density has a maximum there.", "The values leave out spin–orbit coupling."], "structure": {"cell": {"a": 6.558, "b": 3.396, "c": 7.965, "beta": 107.94}, "sites": [["Mg", "2e", 0.1717, 0.25, 0.1687], ["Ir", "2e", 0.4813, 0.25, 0.7475], ["Ga", "2e", 0.0795, 0.25, 0.6515], ["Ga", "2e", 0.6624, 0.25, 0.5001], ["Ga", "2e", 0.6795, 0.25, 0.0808]], "relaxed_in": "r²SCAN", "starting_structure": "a calculated one from the Alexandria database"}, "values": {"mean_charges_e": {"Mg": 1.53, "Ir": -1.65, "Ga": 0.04}, "charges_of_unlike_sites_e": {"Ga1": -0.16, "Ga2": 0.36, "Ga3": -0.09}, "mean_basin_volumes_Å3": {"Mg": 7.2, "Ir": 23.9, "Ga": 17.8}}, "ground_state": {"method": "r²SCAN", "program": "our DFT code", "energy_above_hull_meV_per_atom": 107, "magnetic_order": "none"}, "run_times": {"this_property": ["Our DFT code, r²SCAN single point with Bader charges (10 atoms, 540 k-points): 34 s on 16 vCPUs (Intel Xeon)."]}}